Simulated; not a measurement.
{"series": "On surfaces of HfF₄, a metal atom takes 2 hfac in exchange for the surface's halide", "what_changes": "the face or the site", "about": "These values are gathered from the members' own records, and the series may have further members that aren't given here. A pair of members is compared in the methods that have both. The methods disagree on it if two put it in opposite orders, each by more than any stated margin, and it's otherwise too close to tell if one is within that margin. Signs are counted likewise. A percentage is null where the mean size is within the margin. Agreement between methods doesn't show that they're right.", "quantities": [{"quantity": "the energy to take up the last ligand from its acid, in eV", "methods_and_checks": ["A model of a step in thermal atomic layer etching. Materials and reagents are varied systematically, so this pair needn't be a known or workable etch. Each value is the energy of its equation's right side less the left, so a large positive one is a very unfavourable step. What isn't in square brackets is a gas. Each gas is the one written molecule, though some would condense or form dimers, as those of Al and Ga do strongly. Plane-wave PAW DFT, with no zero-point terms. Learned potentials proposed the structures, r²SCAN+rVV10 converged them, and any other method is a single point on those. RPBE has no dispersion term, so can put a state that dispersion binds, as it does a large adsorbed molecule, far too high. This sort missed our check against the temperatures at which chlorosilanes and TiCl₄ begin to etch fluoride powders, which tests only an order. Over 17 cases, the energy of an atom's whole removal from one flat face in r²SCAN+rVV10 put 28 of 38 like pairs (74%) in the measured order, where the mark was 75% and chance gives 50%. Those cases rest on seven slabs, and no other ligand or sort of surface was tested. With two or more ligands on the atom, one search alone can miss a far lower form. "], "members": [{"member": "HfF₄(-111)", "note": "[Hf with 1 hfac] + Hhfac → [Hf with 2 hfac] + HF. hfac is hexafluoroacetylacetonate. This slab ends otherwise than ZrF₄'s of the same face, with two terminal F on the site for one, so their difference isn't the element's.", "r²SCAN+rVV10": -0.4, "HSE06-D3(BJ)": -0.32, "rev-vdW-DF2": -0.2, "RPBE": 0.67, "ωB97M-V": -0.48}, {"member": "HfF₄(100)", "note": "[Hf with 1 hfac] + Hhfac → [Hf with 2 hfac] + HF. hfac is hexafluoroacetylacetonate. By a learned potential, the surface with 2 hfac on its Hf atom and 2 F fewer is metastable by about 0.3 eV. Its own record lists a doubt.", "r²SCAN+rVV10": -0.08, "HSE06-D3(BJ)": 0.13, "rev-vdW-DF2": 0.19, "RPBE": 1.44, "ωB97M-V": -0.16}, {"member": "HfF₄(100) with one added HfF₄ unit", "note": "[Hf with 1 hfac] + Hhfac → [Hf with 2 hfac] + HF. It starts from a rebuilt surface, 0.09 eV below the prepared one in r²SCAN+rVV10, in which the Hf atom has 6 F as neighbours. HSE06-D3(BJ), rev-vdW-DF2 and above all RPBE put the prepared surface below the rebuilt one, which shifts their values wherever only one side is rebuilt. With 1 hfac, 1 of the surface's own F has gone to a new site, and that state's energy includes this, on which the methods can differ much. With 2 hfac, 1 of the surface's own F has gone to a new site, and that state's energy includes this, on which the methods can differ much. hfac is hexafluoroacetylacetonate.", "r²SCAN+rVV10": -0.63, "HSE06-D3(BJ)": -0.5, "rev-vdW-DF2": -0.34, "RPBE": 0.53, "ωB97M-V": -0.67}, {"member": "amorphous HfF₄", "note": "[Hf with 1 hfac] + Hhfac → [Hf with 2 hfac] + HF. hfac is hexafluoroacetylacetonate. By a learned potential, the surface with 2 hfac on its Hf atom and 2 F fewer is metastable by about 0.2 eV. Its own record lists a doubt.", "r²SCAN+rVV10": -0.33, "HSE06-D3(BJ)": 0.04, "rev-vdW-DF2": 0.07, "RPBE": 1.8, "ωB97M-V": -0.44}], "agreement": {"margin": 0.03, "all methods but RPBE": {"on_each_member's_sign": {"agree": 2, "disagree": 2}, "on_each_pair's_order": {"agree": 6, "disagree": 0}}, "all methods": {"on_each_member's_sign": {"agree": 0, "disagree": 4}, "on_each_pair's_order": {"agree": 5, "disagree": 1}}, "HSE06-D3(BJ) against r²SCAN+rVV10": {"on_each_member's_sign": {"agree": 2, "disagree": 2}, "on_each_pair's_order": {"agree": 6, "disagree": 0}, "mean_difference": 0.198, "mean_absolute_difference_as_percent_of_the_mean_size": 54.9, "mean_absolute_difference_in_changes_between_members_as_percent_of_their_mean_size": 55.2}, "rev-vdW-DF2 against r²SCAN+rVV10": {"on_each_member's_sign": {"agree": 2, "disagree": 2}, "on_each_pair's_order": {"agree": 6, "disagree": 0}, "mean_difference": 0.29, "mean_absolute_difference_as_percent_of_the_mean_size": 80.6, "mean_absolute_difference_in_changes_between_members_as_percent_of_their_mean_size": 36.0}, "ωB97M-V against r²SCAN+rVV10": {"on_each_member's_sign": {"agree": 4, "disagree": 0}, "on_each_pair's_order": {"agree": 6, "disagree": 0}, "mean_difference": -0.0775, "mean_absolute_difference_as_percent_of_the_mean_size": 21.5, "mean_absolute_difference_in_changes_between_members_as_percent_of_their_mean_size": 12.2}, "RPBE against r²SCAN+rVV10": {"on_each_member's_sign": {"agree": 0, "disagree": 4}, "on_each_pair's_order": {"agree": 5, "disagree": 1}, "mean_difference": 1.47, "mean_absolute_difference_as_percent_of_the_mean_size": 408.3, "mean_absolute_difference_in_changes_between_members_as_percent_of_their_mean_size": 205.8}}}, {"quantity": "the energy for the atom to leave with its ligands, in eV", "methods_and_checks": ["A model of a step in thermal atomic layer etching. Materials and reagents are varied systematically, so this pair needn't be a known or workable etch. Each value is the energy of its equation's right side less the left, so a large positive one is a very unfavourable step. What isn't in square brackets is a gas. Each gas is the one written molecule, though some would condense or form dimers, as those of Al and Ga do strongly. Plane-wave PAW DFT, with no zero-point terms. Learned potentials proposed the structures, r²SCAN+rVV10 converged them, and any other method is a single point on those. RPBE has no dispersion term, so can put a state that dispersion binds, as it does a large adsorbed molecule, far too high. This sort missed our check against the temperatures at which chlorosilanes and TiCl₄ begin to etch fluoride powders, which tests only an order. Over 17 cases, the energy of an atom's whole removal from one flat face in r²SCAN+rVV10 put 28 of 38 like pairs (74%) in the measured order, where the mark was 75% and chance gives 50%. Those cases rest on seven slabs, and no other ligand or sort of surface was tested. With two or more ligands on the atom, one search alone can miss a far lower form. "], "members": [{"member": "HfF₄(-111)", "note": "[Hf with 2 hfac] → [vacancy] + HfF₂(hfac)₂. This slab ends otherwise than ZrF₄'s of the same face, with two terminal F on the site for one, so their difference isn't the element's.", "r²SCAN+rVV10": 3.45, "HSE06-D3(BJ)": 3.14, "rev-vdW-DF2": 2.57, "RPBE": 0.17, "ωB97M-V": 3.43}, {"member": "HfF₄(100)", "note": "[Hf with 2 hfac] → [vacancy] + HfF₂(hfac)₂. By a learned potential, the surface with 2 hfac on its Hf atom and 2 F fewer is metastable by about 0.3 eV. Its own record lists a doubt.", "r²SCAN+rVV10": 4.02, "HSE06-D3(BJ)": 3.33, "rev-vdW-DF2": 2.69, "RPBE": -0.87, "ωB97M-V": 4.08}, {"member": "HfF₄(100) with one added HfF₄ unit", "note": "[Hf with 2 hfac] → [vacancy] + HfF₂(hfac)₂. It starts from a rebuilt surface, 0.09 eV below the prepared one in r²SCAN+rVV10, in which the Hf atom has 6 F as neighbours. HSE06-D3(BJ), rev-vdW-DF2 and above all RPBE put the prepared surface below the rebuilt one, which shifts their values wherever only one side is rebuilt. With 2 hfac, 1 of the surface's own F has gone to a new site, and that state's energy includes this, on which the methods can differ much.", "r²SCAN+rVV10": 2.88, "HSE06-D3(BJ)": 2.4, "rev-vdW-DF2": 1.99, "RPBE": -0.41, "ωB97M-V": 2.92}, {"member": "amorphous HfF₄", "note": "[Hf with 2 hfac] → [vacancy] + HfF₂(hfac)₂. By a learned potential, the surface with 2 hfac on its Hf atom and 2 F fewer is metastable by about 0.2 eV. Its own record lists a doubt.", "r²SCAN+rVV10": 3.44, "HSE06-D3(BJ)": 2.85, "rev-vdW-DF2": 2.32, "ωB97M-V": 3.54}]}, {"quantity": "the energy of the whole removal from this site, in eV", "methods_and_checks": ["A model of a step in thermal atomic layer etching. Materials and reagents are varied systematically, so this pair needn't be a known or workable etch. Each value is the energy of its equation's right side less the left, so a large positive one is a very unfavourable step. What isn't in square brackets is a gas. Each gas is the one written molecule, though some would condense or form dimers, as those of Al and Ga do strongly. Plane-wave PAW DFT, with no zero-point terms. Learned potentials proposed the structures, r²SCAN+rVV10 converged them, and any other method is a single point on those. RPBE has no dispersion term, so can put a state that dispersion binds, as it does a large adsorbed molecule, far too high. This sort missed our check against the temperatures at which chlorosilanes and TiCl₄ begin to etch fluoride powders, which tests only an order. Over 17 cases, the energy of an atom's whole removal from one flat face in r²SCAN+rVV10 put 28 of 38 like pairs (74%) in the measured order, where the mark was 75% and chance gives 50%. Those cases rest on seven slabs, and no other ligand or sort of surface was tested. With two or more ligands on the atom, one search alone can miss a far lower form. "], "members": [{"member": "HfF₄(-111)", "note": "[surface] + 2 Hhfac → [vacancy] + HfF₂(hfac)₂ + 2 HF. This slab ends otherwise than ZrF₄'s of the same face, with two terminal F on the site for one, so their difference isn't the element's.", "r²SCAN+rVV10": 2.43, "HSE06-D3(BJ)": 2.35, "rev-vdW-DF2": 2.05, "RPBE": 1.49, "ωB97M-V": 2.32}, {"member": "HfF₄(100)", "note": "[surface] + 2 Hhfac → [vacancy] + HfF₂(hfac)₂ + 2 HF. Its own record lists a doubt.", "r²SCAN+rVV10": 3.12, "HSE06-D3(BJ)": 2.78, "rev-vdW-DF2": 2.4, "RPBE": 1.13, "ωB97M-V": 3.05}, {"member": "HfF₄(100) with one added HfF₄ unit", "note": "[surface] + 2 Hhfac → [vacancy] + HfF₂(hfac)₂ + 2 HF. It starts from a rebuilt surface, 0.09 eV below the prepared one in r²SCAN+rVV10, in which the Hf atom has 6 F as neighbours. HSE06-D3(BJ), rev-vdW-DF2 and above all RPBE put the prepared surface below the rebuilt one, which shifts their values wherever only one side is rebuilt.", "r²SCAN+rVV10": 1.68, "HSE06-D3(BJ)": 1.16, "ωB97M-V": 1.63}, {"member": "amorphous HfF₄", "note": "[surface] + 2 Hhfac → [vacancy] + HfF₂(hfac)₂ + 2 HF. Its own record lists a doubt.", "r²SCAN+rVV10": 2.47, "HSE06-D3(BJ)": 2.28, "rev-vdW-DF2": 1.93, "RPBE": 1.04, "ωB97M-V": 2.42}]}]}